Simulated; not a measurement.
{"film": "HfN", "face": "HfN(100)", "precursor": "Hf(CH3)2Cp2", "co_reactants": ["NH3"], "abbreviations": {"CpH": "cyclopentadiene, C5H6", "Cp": "cyclopentadienyl, C5H5"}, "about": "A calculated cycle of thermal atomic layer deposition (ALD), in growth on one face of the film itself, so it says nothing of nucleation on another material. Its values are calculated, and use a measurement only where they say so. The precursor and the process may never have been tried, and volatility wasn't calculated. * marks an adsorbed species, (g) a gas and (s) a solid. Formulas show which atoms are joined, and no multiple bonds.", "caveat": "In rev-vdW-DF2's tests of this slab with Cl, CO and an adatom, a finer k-mesh than the energies' moved an energy of adsorption by up to 0.02 eV (1.1%), a wider cell (where the site was the same) by 0.01 eV (0.6%), and more held layers by 0.07 eV (3.0%), where the percentages are of those energies' mean size. Its low work function can bring the program's warning of density in the vacuum, but 7.5 Å more vacuum moved the energies of NH₃, NH₂ and Br by at most 0.001 eV (0.1% of their binding). Vibrations are taken on a rigid slab, so by the reduced mass the stretch of a bond to one of its N, other than H's, can be a quarter or more too low.", "series": ["Thermal ALD on HfN(100) with NH3, in which the metal's precursor changes", "Thermal ALD on HfN(100) from Hf(CH3)2Cp2, in which the co-reactant changes", "Thermal ALD from Hf(CH3)2Cp2 and NH3, in which the film or its face changes"], "conditions": "Hf(CH3)2Cp2 at 10 Pa for 2 s, then NH3 at 100 Pa for 10 s, each followed by 5 s in vacuum.", "method": {"slab": "The slab was cut from the crystal at rev-vdW-DF2's lattice (a = 4.529 Å), and is 6.9 Å thick, with its lowest 50% of atoms held and Hf and N outermost. In rev-vdW-DF2 it had the lowest surface energy of 6 endings with the film's own formula, of 6 low-index faces that aren't polar, each in its smallest cell.", "dft": "Plane-wave PAW DFT in our DFT code. Each adsorbed fragment and each step was calculated alone on a slab about 11 to 14 Å wide. Learned potentials proposed poses and paths, and rev-vdW-DF2 gave the structures and the adsorbates' harmonic vibrations. r²SCAN+rVV10, optB88-vdW and RPBE are single points on those. optB88-vdW is close kin to rev-vdW-DF2, so their agreement shows little. RPBE has no dispersion, and can leave a molecule unbound on those structures, which acts as a false barrier to its landing, so its kinetics means little for bulky precursors.", "network": "The steps were listed by rule: the loss of each ligand, the scissions of small fragments, chosen transfers of H and of ligands, and the ways to volatile products. A step outside that list may be faster. A metal complex or silane that any of our cycles doses is taken only in the pose in which it lands, even where a step makes it on the face. Some have a form that is lower by 0.2 to about 2 eV, so such a step can be far too slow. A larger ligand breaks down only by the one or two routes that a rough search with the learned potential PET-MAD found easiest, and takes H in one order. That choice matters: for one Ru precursor, adding other cycles' carbon fragments cut the growth 7 to 600 times, and the precursor's own deposition thousands of times. On a nitride the metal can also take one NH3, or a fragment of it, which may have fewer H as ligands leave. It keeps that while its other ligands leave in one assumed order. The metal and its N then join a nitride as at a kink, bare or with one adsorbed O, or in the further run with one halogen, and nitrides can grow in every run. No N bridges two adsorbed metal atoms, and the slab's own N can be bonded to, but leaves only by way of the solid. An amine or a hydrazine gives the metal N only by breaking on the face. For crowding, species with only N, H and the metal count as a co-reactant's, whichever reactant brought their N.", "rates": "Harmonic transition-state theory, on the adsorbates' own modes less a saddle's lowest, with those under 50 cm⁻¹ raised to that, and ideal gases with their full entropy. There's no tunnelling, and equivalent paths count once. Diffusion and a molecule's landing in its adsorbed state are assumed to have no barrier. An atom joins or leaves a solid, with no barrier, as a bare adatom. On a flat face a lone one usually lies well above the solid, so the last ligand may leave more easily at a real step or island. A metal atom can also do so with one of the face's O, as at a kink, and in a further run with one halogen. Either can give etching, which may or may not be real. Where DFT's layers of a compound film's own elements, or of Al or Zn, gather into islands, atoms also pass straight between those and the solids, which can speed etching as well as growth, though a step's values are a lone adatom's. Other atoms first have to leave theirs.", "simulation": "Our own mean-field rate equations, with 15 sites a nm² and nothing fitted to measurements, ran from the clean face for up to 100 cycles. Residues can go on building up for thousands, so even a growth that isn't marked as still changing may later fall, or stop. By-products never return, one with a metal, Si or B but no C or H leaves no faster than its vapour pressure in that functional allows (where it isn't also a reactant, and the calculated solids and 100 Pa of O2 can make it up; RPBE's is often many powers of ten above the others', and can give false etching), and the face keeps its structure. In a cycle, residues stay on top and block the face, and a solid that their chemical potentials favour is only noted. The precursor was also run by itself, on the steps that all its cycles on this face share, and once more with its metal's carbides, nitrides, oxides and phosphides free to grow and one atomic layer of the film within reach. Any carbon of its own can also become graphite, with no barrier, in a third such run, and in no other. In those three its own O, and its N except on a nitride, are crowded as its other fragments are. No other solid has a surface of its own, so the model can miss the growth of an oxide that ends a real window. The cycles ended sooner only where they repeated exactly, or were very slow to integrate. Any others are marked as still changing if their deposit varied by over 5% plus 0.005 atoms a nm² in the last 30, unless they swing. A swing's mean can depend on the time steps. The metal and each calculated compound of the film's two elements can grow, with no barrier to nucleation or to mixing, though a bare metal atom reaches a compound only through its pure solid, and one atomic layer of the earlier film can react in each cycle, or in the whole of a reactant's run by itself. Many windows rest on that depth. Bare foreign adatoms that are under 1e-20 a site name no solid, unless the face also holds islands of them, or bare carbon chains.", "crowding": "A fragment's binding weakens as in DFT's layers of it, or of one with the same two or more atoms other than H, and steeply beyond the densest, which a small cell can make too sharp for a large ligand. Any other, and NH3, is raised by the layer's spreading pressure times its van der Waals footprint, and if it's volatile by at most its binding. Any attraction in DFT's layers is left out, unless single atoms gather into islands. A gas with a calculated vapour pressure counts as volatile above 1e-4 Pa, a sharp switch that can itself start or stop the growth. Only this cycle's own layers lend their curves, so another cycle on this face may crowd the same fragment differently. A molecule that may lie on top of the layer takes almost no room, so one that evaporates slowly can pile up past a layer. A metal complex's saddle is raised as its reactants are, and any other by the mean of its two sides. There are no hydrogen bonds between unlike species, so NH3 and H2O are hindered too much. In 5678 of our rev-vdW-DF2 calculations of a fragment or a saddle in a layer of another, made after this rule was chosen, the mean rise was 0.52 eV, and 0.80 eV by this rule, whose mean error was 0.50 eV (77% of the rises' mean size). 40% of those layers were of O, CO, Cl or F, and 75% on pure metals. A full layer can jam, since a step's products need their whole size in it, which can give a false lack of growth. Growth can be very sensitive to those sizes: making one residue 7% smaller cut one cycle's a hundredfold, and giving fragments that differ only in H their own sizes, in place of one, moved some onsets by over 200 K, in several functionals alike. The model also assumes that H crowds only H, that bare metal atoms crowd only each other, that a co-reactant's own O, N, halogen, Si, B, Al or Zn species crowd only each other (but for O beside a halide or oxide precursor), and that all the rest crowd each other. In DFT's layers those groups do crowd each other. The assumption stands in for a real layer's defects and for reactions on top of it, so the groups' amounts can add up to more than a real face holds. One further run has a single group. Where a layer was calculated in two cells, and its lone fragment binds more strongly in the wider one than in the narrower, that gain is left out, as is any smaller repulsion."}, "checks_against_measurements": ["This model missed our pass mark against published processes (70% of each outcome right, and temperatures within 50 K, better than guessing their median and 75% in order). So did an earlier version, whose cases guided its changes. It ran at its own doses, on flat faces, and is fitted to no case, but wasn't built blind to any. Growth counted, self-limited or not, at any temperature that the paper tried, unless one foreign solid stayed favoured. The figures are rev-vdW-DF2's. Its new cases are too few for a pass. Of 6 processes that grew the metal, it grew it in 3, but all of those are just old cases with one more dose. In 6 that grew an oxide or a nitride, it grew no metal, but nothing else either. For 7 precursors, its temperatures of decomposition were a mean 219 K from the published ones (42% of the absolute temperature; +162 K with its sign), or 120 K (23%; +40 K) if their carbon can become graphite, against 85 K for guessing their median. Many of the published ones are only upper bounds, and one is disputed. On the old cases, which are no test of the changes, it grew the metal in 19 of the 24 that did (RPBE in 4, and rev-vdW-DF2 in 2 if every adsorbate crowds every other), and wrongly in 3 of the 11 that didn't. It was off by 78 K (16%; +58 K) in 18 lowest reported temperatures of growth, against 47 K for guessing, and by 267 K (50%; +255 K) in 8 of decomposition, or 126 K (24%; +37 K) with graphite, against 86 K. Temperatures outside 50 to 650 °C count as those ends, and without graphite 9 of the 15 precursors didn't decompose below 650 °C. Most of the processes that grew the metal burn the ligands of Ru, Rh or Ir, and none confirms the model's growth from a chloride, or of a silicide or an aluminide.", "The model also missed our pass mark on published processes for Co, Cu, Ni, Pt, W and four nitrides, with no silicide or aluminide among them. They were listed beforehand, but the model was then changed after runs on closely related cycles, and a few weren't calculated. In rev-vdW-DF2 it grew the metal in 13 of 15 that did (7 if every adsorbate crowds every other, and 4 in RPBE), though two of those were only a Cu precursor's own decomposition. The count stayed at 13 until more of nitrogen's steps were added, which made it 14, but that came after these results had been seen, so the gain is no test. It grew the metal in just 2 of 12 more that had been set aside as poorer tests. It grew a conducting nitride in 2 of 10 that did, and only from 450 °C. Of 28 that gave an oxide, another nitride or nothing, it wrongly grew the conductor in 11 (4 with that crowding), and nothing in 14. With O₂ or O₃ as the only co-reactant, all 12 processes of Co, Cu, Ni and W really gave oxides, but it gave the metal in 7. It was off by a mean 122 K (23% of the absolute temperature; +89 K with its sign) in 11 lowest reported temperatures of growth, most of all on the nitrides, against 79 K for guessing their median. In 11 temperatures of decomposition, many only bounds and none on Cu or Ni, it was off by 264 K (51%; +264 K), or 135 K (26%; +84 K) with graphite, against 66 K. Those figures count as 650 °C the 2 that didn't grow below that, and the 7 that didn't decompose (1 with graphite).", "Against the tabulated enthalpies of 26 whole reactions of 12 precursors (halides, carbonyls and RuO₄), for each molecule of precursor, the mean absolute error was 1.57 eV (47% of the mean size) in rev-vdW-DF2, 1.59 (47%) in r²SCAN+rVV10, 1.94 (57%) in optB88-vdW and 1.76 (52%) in RPBE. Every one was too far uphill in every method, so the methods' spread doesn't show this error. VASP repeated three of them in all but RPBE, and was a further 0.05 to 0.36 eV uphill (2% to 13% of the error). In rev-vdW-DF2, 93 differences between them of over 0.3 eV (5.1 on average) were 15% off, and 95% had the right sign. So rev-vdW-DF2 missed our pass mark (0.5 eV and 15%). For 3 that burn two precursors' ligands, the mean absolute error was 5.53 eV (8.9% of the mean size) in rev-vdW-DF2, 4.46 (7.1%) in r²SCAN+rVV10, 5.67 (9.1%) in optB88-vdW and 4.88 (7.8%) in RPBE. So rev-vdW-DF2 missed our pass mark (the same).", "Against 15 barriers of small molecules on Ru, Rh, Ir and NiAl, derived from measurements (three are those of functionals that match molecular beams, one of them RPBE), the mean absolute error was 0.41 eV (46% of the mean size) in rev-vdW-DF2, 0.50 (55%) in r²SCAN+rVV10, 0.35 (39%) in optB88-vdW and 0.16 (18%) in RPBE. On average rev-vdW-DF2 put the 7 from the gas 0.56 eV (77%) too low, the 5 splittings on the surface 0.29 eV (31%) too low and the 3 recombinations 0.28 eV (22%) too high. In rev-vdW-DF2, 29 differences between them of over 0.2 eV (0.87 on average) were 58% off, and 86% had the right sign. So rev-vdW-DF2 missed our pass mark (0.2 eV and 25%, with differences under 50% off and 85% right in sign). RPBE met it. Trends between faces are barely tested. No measured case had a halogen, a precursor or a large ligand, or was on Mo or a silicide.", "Against 9 binding energies of H, O and small molecules on Ru, Rh and Ir, derived from measurements, the mean absolute error was 0.33 eV (29% of the mean size) in rev-vdW-DF2, 0.49 (43%) in r²SCAN+rVV10, 0.33 (29%) in optB88-vdW and 0.29 (25%) in RPBE. In rev-vdW-DF2, all of them were too strong. RPBE's error is mostly that of NH₃ and two alkanes, which it binds too weakly or not at all. In rev-vdW-DF2, 7 differences between them of over 0.2 eV (0.61 on average) were 25% off, and 100% had the right sign. So rev-vdW-DF2 missed our pass mark (0.2 eV and 25%, with differences under 50% off and 85% right in sign). Trends between faces are barely tested. No measured case had a halogen, a precursor or a large ligand, or was on Mo or a compound."], "this_network": {"fragments": 73, "steps": {"with a saddle": 121, "with no saddle on their lowest proposed path": 2, "with an estimated top": 8}, "layers": 14}, "how_steps_are_given": "Each functional's list is the reaction energy and the barrier (electronic, in eV), and log10 of the rate constant per second at 200, 300 and 400 °C. All are for the bare face, and count from reactants that lie apart, so crowding changes them. A rate is the constant times each reactant's coverage, and a landing's is for one site at its dose's pressure. The bonds and the prefactor are rev-vdW-DF2's, and the prefactor goes with the electronic barrier at 300 °C. The lists of fastest steps rank only scissions, chosen transfers and desorption, and not additions or most other reverse steps, which may be faster.", "cycle": {"simulation": "rev-vdW-DF2's at 525 °C", "outcome": "self-limited growth, off the film's composition, with solid C favoured", "its last cycle's balance for each Hf atom, to two figures, without traces but with side reactions, which an endless supply of gas can make huge": "Hf(CH3)2Cp2(g) + 22000 NH3(g) → 0.32 Hf3N4(s) + 0.032 HfN(s) + 1.8 CpH(g) + 0.34 C2H4(g) + 0.62 C2H2(g) + 0.18 HCN(g) + 33000 H2(g) + 11000 N2(g) + 0.33 CH3(g) + 0.35 CH4(g)", "route": "One closed route along that cycle's net flows, for one unit of Hf3N4. Others run beside it, so its net reaction needn't be the balance.", "net": {"reaction": "3 Hf(CH3)2Cp2(g) + 4 NH3(g) → Hf3N4(s) + 6 CpH(g) + 3 C2H2(g) + 9 H2(g)", "electronic energy, and free energy at 200, 300 and 400 °C with each gas at 1 bar, in eV": {"rev-vdW-DF2": [8.04, -0.74, -2.13, -3.52], "r²SCAN+rVV10": [9.51, 0.73, -0.66, -2.05], "optB88-vdW": [7.67, -1.11, -2.5, -3.89], "RPBE": [8.68, -0.1, -1.48, -2.87]}, "agreement": "The functionals agree on the sign at 300 °C, where they differ by up to 1.84 eV, or 109% of its mean size."}, "doses": [{"dose": "Hf(CH3)2Cp2", "sum": "3 Hf(CH3)2Cp2(g) → 3 Hf(cyclo[CCHCHCHCH])(CH3)2(Cp)* + 3/2 H2(g)", "steps": [{"step": "Hf(CH3)2Cp2(g) → Hf(CH3)2Cp2*", "times": "3", "rev-vdW-DF2": [-1.07, 0.0, 3.6, 3.6, 3.6], "r²SCAN+rVV10": [-1.33, 0.0, 3.6, 3.6, 3.6], "optB88-vdW": [-1.24, 0.0, 3.6, 3.6, 3.6], "RPBE": [0.2, 0.2, -3.5, -2.9, -2.5]}, {"step": "Hf(CH3)2Cp2* → Hf(cyclo[CCHCHCHCH])(CH3)2(Cp)* + H*", "times": "3", "rev-vdW-DF2": [-1.73, 0.67, 5.8, 6.7, 7.4], "r²SCAN+rVV10": [-2.3, 0.46, 8.0, 8.6, 9.0], "optB88-vdW": [-1.91, 0.63, 6.2, 7.1, 7.7], "RPBE": [-0.59, 0.96, 2.7, 4.1, 5.2], "bonds_at_the_saddle": "C–H 1.32 Å", "log10_prefactor": 12.6}, {"step": "2 H* → H2*", "times": "3/2", "rev-vdW-DF2": [0.57, 1.15, 0.9, 3.0, 4.5], "r²SCAN+rVV10": [0.92, 1.37, -1.5, 1.1, 2.9], "optB88-vdW": [0.73, 1.28, -0.5, 1.8, 3.5], "RPBE": [0.76, 1.35, -1.2, 1.3, 3.0], "bonds_at_the_saddle": "H–H 1.17 Å", "log10_prefactor": 13.1}, {"step": "H2* → H2(g)", "times": "3/2", "rev-vdW-DF2": [0.15, 0.15, 12.4, 12.5, 12.6], "r²SCAN+rVV10": [0.22, 0.22, 11.7, 11.9, 12.1], "optB88-vdW": [0.16, 0.16, 12.3, 12.5, 12.5], "RPBE": [-0.05, 0.0, 13.0, 13.1, 13.1], "log10_prefactor": 13.9}]}, {"dose": "NH3", "sum": "3 Hf(cyclo[CCHCHCHCH])(CH3)2(Cp)* + 4 NH3(g) → Hf3N4(s) + 6 CpH(g) + 3 C2H2(g) + 15/2 H2(g)", "steps": [{"step": "Hf(cyclo[CCHCHCHCH])(CH3)2(Cp)* → Hf(CH3)2(Cp)* + cyclo[CCHCHCHCH]*", "times": "3", "rev-vdW-DF2": [0.36, 2.39, -12.5, -8.1, -5.0], "r²SCAN+rVV10": [0.31, 2.56, -14.3, -9.5, -6.2], "optB88-vdW": [0.35, 2.37, -12.3, -7.9, -4.8], "RPBE": [0.12, 1.93, -7.6, -4.0, -1.5], "bonds_at_the_saddle": "Hf–C 2.46 Å", "log10_prefactor": 13.0}, {"step": "Hf(CH3)2(Cp)* → Hf(CH3)(Cp)* + CH3*", "times": "3", "rev-vdW-DF2": [0.25, 0.74, 5.0, 6.3, 7.2], "r²SCAN+rVV10": [0.11, 0.67, 5.6, 6.8, 7.7], "optB88-vdW": [0.16, 0.66, 5.8, 7.0, 7.8], "RPBE": [-0.03, 0.72, 5.1, 6.4, 7.3], "bonds_at_the_saddle": "Hf–C 3.45 Å", "log10_prefactor": 12.8}, {"step": "Hf(CH3)(Cp)* → Hf(Cp)* + CH3*", "times": "3", "rev-vdW-DF2": [0.84, 1.29, -1.1, 1.3, 3.0], "r²SCAN+rVV10": [0.7, 1.21, -0.3, 2.0, 3.6], "optB88-vdW": [0.73, 1.21, -0.3, 2.0, 3.6], "RPBE": [0.21, 0.94, 2.6, 4.4, 5.7], "bonds_at_the_saddle": "Hf–C 3.87 Å", "log10_prefactor": 12.7}, {"step": "NH3(g) → NH3*", "times": "4", "rev-vdW-DF2": [-1.07, 0.0, 5.3, 5.2, 5.2], "r²SCAN+rVV10": [-1.17, 0.0, 5.3, 5.2, 5.2], "optB88-vdW": [-1.11, 0.0, 5.3, 5.2, 5.2], "RPBE": [-0.59, 0.0, 5.3, 5.2, 5.2]}, {"step": "CH3* → CH2* + H*", "times": "6", "rev-vdW-DF2": [0.74, 1.55, -3.0, -0.3, 1.5], "r²SCAN+rVV10": [0.5, 1.54, -2.9, -0.3, 1.6], "optB88-vdW": [0.63, 1.49, -2.4, 0.1, 1.9], "RPBE": [0.82, 1.69, -4.5, -1.6, 0.5], "bonds_at_the_saddle": "C–H 1.92 Å", "log10_prefactor": 13.3}, {"step": "CH2* → CH* + H*", "times": "3", "rev-vdW-DF2": [0.66, 1.59, -3.2, -0.4, 1.5], "r²SCAN+rVV10": [0.66, 1.83, -5.8, -2.6, -0.3], "optB88-vdW": [0.7, 1.73, -4.7, -1.6, 0.5], "RPBE": [0.8, 1.83, -5.8, -2.5, -0.2], "bonds_at_the_saddle": "C–H 1.71 Å", "log10_prefactor": 13.5}, {"step": "NH3* → NH2* + H*", "times": "4", "rev-vdW-DF2": [-0.43, 1.02, 2.7, 4.3, 5.4], "r²SCAN+rVV10": [-0.74, 0.99, 3.0, 4.5, 5.6], "optB88-vdW": [-0.59, 1.06, 2.3, 4.0, 5.2], "RPBE": [-0.46, 1.06, 2.2, 3.9, 5.1], "bonds_at_the_saddle": "N–H 1.46 Å", "log10_prefactor": 13.3}, {"step": "CH* → C* + H*", "times": "3", "rev-vdW-DF2": [0.18, 1.24, 1.9, 3.9, 5.4], "r²SCAN+rVV10": [-0.04, 1.26, 1.7, 3.8, 5.3], "optB88-vdW": [0.05, 1.2, 2.3, 4.3, 5.7], "RPBE": [0.05, 1.25, 1.8, 3.9, 5.4], "bonds_at_the_saddle": "C–H 1.86 Å", "log10_prefactor": 14.9}, {"step": "CH2* + C* → CH2C*", "times": "3", "rev-vdW-DF2": [-0.68, 0.89, 3.3, 4.9, 6.1], "r²SCAN+rVV10": [-0.47, 1.08, 1.3, 3.3, 4.7], "optB88-vdW": [-0.65, 0.93, 2.8, 4.6, 5.8], "RPBE": [-0.71, 0.93, 2.9, 4.6, 5.8], "bonds_at_the_saddle": "C–C 2.41 Å", "log10_prefactor": 12.8}, {"step": "CH2C* → CHC* + H*", "times": "3", "rev-vdW-DF2": [-0.29, 0.34, 10.4, 11.0, 11.3], "r²SCAN+rVV10": [-0.43, 0.34, 10.5, 11.0, 11.3], "optB88-vdW": [-0.42, 0.29, 11.0, 11.5, 11.7], "RPBE": [-0.42, 0.29, 11.1, 11.5, 11.8], "bonds_at_the_saddle": "C–H 1.73 Å", "log10_prefactor": 14.0}, {"step": "Hf(Cp)* + NH2* → Hf(NH2)(Cp)*", "times": "3", "rev-vdW-DF2": [-1.24, 0.22, 10.6, 11.0, 11.2], "r²SCAN+rVV10": [-1.13, 0.4, 8.8, 9.5, 9.9], "optB88-vdW": [-1.18, 0.26, 10.3, 10.7, 11.0], "RPBE": [-0.83, 0.6, 6.6, 7.7, 8.4], "bonds_at_the_saddle": "Hf–N 3.29 Å", "log10_prefactor": 12.9}, {"step": "Hf(NH2)(Cp)* → HfCp(NH)* + H*", "times": "3", "rev-vdW-DF2": [-0.2, 0.72, 6.6, 7.7, 8.5], "r²SCAN+rVV10": [-0.42, 0.76, 6.2, 7.4, 8.2], "optB88-vdW": [-0.35, 0.75, 6.4, 7.5, 8.3], "RPBE": [-0.35, 0.76, 6.3, 7.5, 8.3], "bonds_at_the_saddle": "N–H 1.40 Å", "log10_prefactor": 14.1}, {"step": "HfCp(NH)* → HfCpN* + H*", "times": "3", "rev-vdW-DF2": [0.54, 1.02, 2.8, 4.5, 5.7], "r²SCAN+rVV10": [0.34, 1.03, 2.7, 4.4, 5.6], "optB88-vdW": [0.4, 1.04, 2.5, 4.3, 5.5], "RPBE": [0.43, 1.07, 2.3, 4.1, 5.3], "bonds_at_the_saddle": "N–H 1.46 Å", "log10_prefactor": 13.5}, {"step": "HfCpN* → HfN* + (Cp)*", "times": "3", "note": "Its top is the highest of several saddles.", "rev-vdW-DF2": [0.52, 0.86, 3.8, 5.3, 6.4], "r²SCAN+rVV10": [0.59, 0.92, 3.3, 4.9, 6.0], "optB88-vdW": [0.46, 0.82, 4.3, 5.8, 6.8], "RPBE": [0.77, 1.25, -0.3, 1.9, 3.5], "bonds_at_the_saddle": "Hf–C 2.98 Å", "log10_prefactor": 12.9}, {"step": "HfN* → HfN(s), as at a kink, with no saddle by assumption", "times": "3", "reaction_energy_eV": {"rev-vdW-DF2": -3.27, "r²SCAN+rVV10": -3.31, "optB88-vdW": -3.12, "RPBE": -2.89}}, {"step": "cyclo[CCHCHCHCH]* + H* → (Cp)*", "times": "3", "rev-vdW-DF2": [-0.37, 1.23, -0.8, 1.6, 3.2], "r²SCAN+rVV10": [-0.07, 1.41, -2.7, 0.0, 1.9], "optB88-vdW": [-0.23, 1.33, -1.8, 0.7, 2.5], "RPBE": [-0.3, 1.27, -1.2, 1.2, 2.9], "bonds_at_the_saddle": "C–H 1.68 Å", "log10_prefactor": 12.4}, {"step": "(Cp)* + H* → CpH*", "times": "6", "rev-vdW-DF2": [0.61, 1.42, -2.8, -0.2, 1.7], "r²SCAN+rVV10": [0.62, 1.52, -3.9, -1.1, 0.9], "optB88-vdW": [0.63, 1.44, -3.0, -0.4, 1.5], "RPBE": [0.65, 1.5, -3.7, -0.9, 1.0], "bonds_at_the_saddle": "C–H 1.68 Å", "log10_prefactor": 12.3}, {"step": "CpH* → CpH(g)", "times": "6", "rev-vdW-DF2": [1.72, 1.72, -0.3, 2.8, 5.0], "r²SCAN+rVV10": [2.26, 2.26, -6.1, -1.9, 1.0], "optB88-vdW": [1.93, 1.93, -2.5, 1.0, 3.5], "RPBE": [0.63, 0.63, 11.4, 12.5, 13.1], "log10_prefactor": 18.0}, {"step": "CHC* + H* → C2H2*", "times": "3", "rev-vdW-DF2": [-0.04, 0.88, 3.6, 5.2, 6.3], "r²SCAN+rVV10": [0.08, 1.04, 2.0, 3.9, 5.2], "optB88-vdW": [0.02, 0.99, 2.5, 4.3, 5.5], "RPBE": [-0.09, 1.02, 2.1, 4.0, 5.3], "bonds_at_the_saddle": "C–H 1.63 Å", "log10_prefactor": 13.0}, {"step": "C2H2* → C2H2(g)", "times": "3", "rev-vdW-DF2": [1.79, 1.79, -2.4, 0.9, 3.1], "r²SCAN+rVV10": [2.25, 2.25, -7.3, -3.2, -0.3], "optB88-vdW": [1.96, 1.96, -4.2, -0.6, 1.9], "RPBE": [1.44, 1.44, 1.3, 3.9, 5.7], "log10_prefactor": 16.6}, {"step": "NH2* → NH* + H*", "times": "2", "rev-vdW-DF2": [0.66, 1.87, -4.5, -1.3, 0.9], "r²SCAN+rVV10": [0.42, 1.88, -4.6, -1.5, 0.8], "optB88-vdW": [0.47, 1.81, -3.8, -0.8, 1.4], "RPBE": [0.33, 1.72, -2.9, 0.0, 2.0], "bonds_at_the_saddle": "N–H 1.61 Å", "log10_prefactor": 15.1}, {"step": "2 NH* → NH2* + N*", "rev-vdW-DF2": [0.31, 0.72, 5.0, 6.1, 6.9], "r²SCAN+rVV10": [0.36, 0.76, 4.6, 5.8, 6.7], "optB88-vdW": [0.39, 0.82, 3.9, 5.3, 6.2], "RPBE": [0.72, 1.11, 0.9, 2.7, 4.0], "bonds_at_the_saddle": "N–H 1.33 Å, N–H 1.31 Å", "log10_prefactor": 12.5}, {"step": "3 HfN(s) + N* → Hf3N4(s)", "reaction_energy_eV": {"rev-vdW-DF2": -1.29, "r²SCAN+rVV10": -1.35, "optB88-vdW": -1.24, "RPBE": -0.97}}, {"step": "2 H* → H2*", "times": "15/2", "values": "as above"}, {"step": "H2* → H2(g)", "times": "15/2", "values": "as above"}]}]}, "competing_reactions": {"fastest_steps_of_each_reactant_and_ligand": {"Hf(CH3)2Cp2*": [{"step": "Hf(CH3)2Cp2* → Hf(CH3)2Cp2(g)", "rev-vdW-DF2": [1.07, 1.07, 6.6, 8.5, 9.7], "r²SCAN+rVV10": [1.33, 1.33, 3.9, 6.2, 7.8], "optB88-vdW": [1.24, 1.24, 4.8, 7.0, 8.5], "RPBE": [-0.2, 0.0, 13.0, 13.1, 13.1], "log10_prefactor": 17.9}, {"step": "Hf(CH3)2Cp2* → Hf(cyclo[CCHCHCHCH])(CH3)2(Cp)* + H*", "values": "as above"}, {"step": "Hf(CH3)2Cp2* → Hf(CH3)Cp2* + CH3*", "rev-vdW-DF2": [0.74, 4.5, 5.8, 6.7], "r²SCAN+rVV10": [-1.09, 0.6, 6.0, 7.0, 7.7], "optB88-vdW": [-0.81, 0.66, 5.3, 6.4, 7.2], "RPBE": [0.09, 1.13, 0.3, 2.3, 3.7], "bonds_at_the_saddle": "Hf–C 3.04 Å", "log10_prefactor": 12.3}], "NH3*": [{"step": "NH3* + NH* → 2 NH2*", "rev-vdW-DF2": [-1.08, 0.0, 13.0, 13.1, 13.1], "r²SCAN+rVV10": [-1.15, 0.0, 13.0, 13.1, 13.1], "optB88-vdW": [-1.06, 0.0, 13.0, 13.1, 13.1], "RPBE": [-0.8, 0.0, 13.0, 13.1, 13.1], "bonds_at_the_saddle": "N–H 1.41 Å, N–H 1.25 Å", "log10_prefactor": 13.1}, {"step": "NH3* + N* → NH2* + NH*", "rev-vdW-DF2": [-1.4, 0.0, 13.0, 13.1, 13.1], "r²SCAN+rVV10": [-1.51, 0.0, 13.0, 13.1, 13.1], "optB88-vdW": [-1.45, 0.0, 13.0, 13.1, 13.1], "RPBE": [-1.52, 0.0, 13.0, 13.1, 13.1], "bonds_at_the_saddle": "N–H 1.44 Å, N–H 1.26 Å", "log10_prefactor": 13.1}, {"step": "NH3* → NH3(g)", "rev-vdW-DF2": [1.07, 1.07, 4.5, 6.3, 7.5], "r²SCAN+rVV10": [1.17, 1.17, 3.4, 5.4, 6.7], "optB88-vdW": [1.11, 1.11, 4.1, 5.9, 7.2], "RPBE": [0.59, 0.59, 9.6, 10.5, 11.1], "log10_prefactor": 15.7}, {"step": "NH3* → NH2* + H*", "values": "as above"}], "CH3*": [{"step": "CH3* → CH2* + H*", "values": "as above"}, {"step": "CH3* → CH3(g)", "rev-vdW-DF2": [2.48, 2.48, -10.1, -5.7, -2.7], "r²SCAN+rVV10": [2.57, 2.57, -11.0, -6.5, -3.3], "optB88-vdW": [2.55, 2.55, -10.9, -6.4, -3.2], "RPBE": [2.18, 2.18, -6.9, -3.1, -0.4], "log10_prefactor": 16.1}], "(Cp)*": [{"step": "(Cp)* → cyclo[CCHCHCHCH]* + H*", "rev-vdW-DF2": [0.37, 1.6, -3.6, -0.8, 1.1], "r²SCAN+rVV10": [0.07, 1.48, -2.3, 0.2, 2.0], "optB88-vdW": [0.23, 1.56, -3.1, -0.5, 1.4], "RPBE": [0.3, 1.57, -3.2, -0.5, 1.3], "bonds_at_the_saddle": "C–H 1.68 Å", "log10_prefactor": 13.2}]}, "the_precursor_alone": {"about": "One dose and purge of the precursor on the clean face at 400 °C, in rev-vdW-DF2's simulation.", "gases_given_off_less_taken_up_per_nm2": {"Hf(CH3)2Cp2(g)": -1.4, "H2(g)": 1.0, "C2H4(g)": 0.21, "C2H2(g)": 0.0052}, "left_on_each_nm2": {"Hf(cyclo[CCHCHCHCH])(CH3)2(Cp)*": 1.2, "Hf(cyclo[CCHCHCHCH])(Cp)*": 0.14, "cyclo[CCHCHCHCH]*": 0.11, "Hf(cyclo[CCHCHCHCH])*": 0.08}, "one_of_its_routes": "Hf(CH3)2Cp2(g) → Hf(cyclo[CCHCHCHCH])(CH3)2(Cp)* + 1/2 H2(g)", "steps": [{"step": "Hf(CH3)2Cp2(g) → Hf(CH3)2Cp2*", "values": "as above"}, {"step": "Hf(CH3)2Cp2* → Hf(cyclo[CCHCHCHCH])(CH3)2(Cp)* + H*", "values": "as above"}, {"step": "2 H* → H2*", "times": "1/2", "values": "as above"}, {"step": "H2* → H2(g)", "times": "1/2", "values": "as above"}]}, "by_thermodynamics": {"about": "Each reactant's most favourable overall reaction by itself or with the film, whatever its rate, among the calculated solids and this network's gases, by rev-vdW-DF2's free energy at 300 °C.", "Hf(CH3)2Cp2": {"reaction": "Hf(CH3)2Cp2(g) → HfC(s) + 7 C(s) + 4 CH4(g)", "electronic energy, and free energy at 200, 300 and 400 °C with each gas at 1 bar, in eV": {"rev-vdW-DF2": [-5.09, -6.79, -7.11, -7.41], "r²SCAN+rVV10": [-5.17, -6.86, -7.19, -7.49], "optB88-vdW": [-5.1, -6.8, -7.12, -7.43], "RPBE": [-4.22, -5.92, -6.24, -6.54]}, "agreement": "The functionals agree on the sign at 300 °C, where they differ by up to 0.95 eV, or 14% of its mean size."}, "NH3": {"reaction": "3 HfN(s) + NH3(g) → Hf3N4(s) + 3/2 H2(g)", "electronic energy, and free energy at 200, 300 and 400 °C with each gas at 1 bar, in eV": {"rev-vdW-DF2": [-0.07, -0.45, -0.47, -0.5], "r²SCAN+rVV10": [-0.35, -0.73, -0.75, -0.77], "optB88-vdW": [-0.27, -0.65, -0.67, -0.69], "RPBE": [0.44, 0.06, 0.04, 0.02]}, "agreement": "The functionals disagree on the sign at 300 °C, where they differ by up to 0.79 eV, or 164% of its mean size."}}, "decomposition_in_the_gas": {"method": "Single points in Gaussian bases in our DFT code, on PBE0-D3(BJ) structures, for the single steps that a search with the learned potential OrbMol-v2 found likeliest. Saddles have transition-state theory's rates, and bonds that break without one a ceiling, from rejoining at every collision. The rates are for 10 Pa of the vapour in 100 Pa of N2, and are forward ones alone, so less is lost where the products rejoin. Surfaces, chains and routes of several steps aren't counted, and can be far faster. Against 5 measured rates of silanes' and aluminium alkyls' eliminations at high pressure, the rates were off by a mean factor of 18.1 in ωB97M-V, 19.8 in PBE0-D3(BJ) and 86.0 in r²SCAN-D4. As free-energy barriers, in ωB97M-V, 8 differences between them of over 0.2 eV (0.68 on average) were 29% off, and 100% had the right sign. So ωB97M-V missed our pass mark (tenfold, with differences under 50% off and 85% right in sign). No transition metal's rate was checked, nor the slowing at low pressure. These rates aren't in the simulation.", "Hf(CH3)2Cp2": {"fastest_at_400_°C": "Hf(CH3)2Cp2 → Hf(CH2)Cp2 + CH4", "doubts": ["Some of these results are doubtful; see the notes after them."], "log10 of the calculated channels' forward rate per second at 200, 300 and 400 °C": {"ωB97M-V": [-8.7, -5.0, -2.4], "PBE0-D3(BJ)": [-6.5, -3.2, -0.9], "r²SCAN-D4": [-5.9, -2.7, -0.5], "ωB97M(2)": [-7.1, -3.7, -1.3]}, "notes_on_the_results": {"doubts": ["The total lacks Hf(CH3)2Cp2 → HfCp2 + C2H6, which has no rate but may be faster."]}}, "NH3": {"fastest_at_400_°C": "NH3 → NH2 + H", "log10 of a ceiling on the calculated channels' forward rate per second at 200, 300 and 400 °C": {"ωB97M-V": [-38.2, -29.6, -23.6], "PBE0-D3(BJ)": [-36.8, -28.6, -22.7], "r²SCAN-D4": [-36.3, -28.1, -22.3], "ωB97M(2)": [-38.4, -29.8, -23.8], "CCSD(T)": [-37.9, -29.4, -23.5]}}}}, "simulated_growth": {"about": "Simulated every 25 °C. Growth is the metal's atoms a nm² in the last cycle, and counts from 0.15. It's unlimited, as in chemical vapour deposition, if it's over 30 or if a dose of the precursor by itself still deposits over a quarter as much after 200 to 1,900 s of it, on the shared steps, which lack any traps or routes that this cycle's add. That deposit may then still be changing, by tenfold or more. What one reactant deposits otherwise is named at about that share, and etching is a net loss of the metal. Such rates assume an endless supply of gas. Self-limited growth needn't be saturated, since the cycle may clear the residues that stop a reactant by itself. A window is where growth is self-limited, the metal's share of the deposit is within 9 at.% of the film's, the precursor doesn't go on depositing with its residues, and no foreign solid is named. One is named only if it's favoured at the end of every dose (in unlimited growth, of the precursor's), among the elements and the incomplete set of compounds, nearly all binary, that were calculated. The face also has to hold over one atom a nm² of each of its foreign elements, even if only in whole ligands, so a solid may be favoured within a window too. Of several, the one that gains most for each of its atoms is named, though another may be more stable. Here a deposit with over 7 N for 6 Hf is off the film's composition too, since Hf3N4 would otherwise count as HfN. Wherever growth passed those tests as self-limited, up to five cycles were also run with the precursor's dose 100 times as long, and likewise with that of any co-reactant with Al or Zn. The precursor's part of a deposit is its metal, and that co-reactant's is all the rest. Unless that part was then under 4.5 atoms a nm², or under 7.5 times the usual growth, whole runs followed with the dose 10 and 100 times as long, and one that swings gives its mean. A rise from one length to the next is steep if each usual dose's length adds over 0.15 atoms a nm², and over a quarter of the usual growth. Growth doesn't count as self-limited where that part passes 45 atoms a nm² (80 for the precursor on a metal, with a co-reactant of Si or B, or with one of Al or Zn where the precursor alone deposits under 0.15) with or after a steep rise, even if it then levels off. Where the hundredfold dose gave under 45, but over 13.5 and over 22.5 times the usual growth, a dose 1,000 times as long was run too, which counts only if its own rise is steep. All those runs start from the clean face, which a longer dose can poison sooner, so a rise can be missed. The amounts are given up to 400 °C, and not for the further runs. All four functionals put every checked deposition from a halide, a carbonyl or RuO4 too far uphill, by about half of its enthalpy's mean size, so a lack of growth, or etching, may be false even where they agree.", "doubt": "On a nitride the model has only some of the states through which a real cycle may run, and the metal has to lose its halogens and organic ligands before it joins the film. That can decide the outcome, so a lack of growth may be false. In rev-vdW-DF2 a deposit of another composition grows at 525 to 650 °C, which doesn't count as the film. At 525 °C the solids gain 1.3 N for each Hf. Any metal from the precursor by itself grows at this compound face's rates, though it would soon cover the face, so such growth may be false. The precursor's carbon has no sink in the model's main runs, so any that stays shuts the face, and limits the growth by assumption. A lack of deposition by the precursor alone, or a window's upper end, is therefore no sign that it's stable. In the other limit, if its carbon can also become graphite with no barrier, which may be too easy, the precursor alone first goes on depositing at 550 °C in rev-vdW-DF2. Only bare C atoms and chains become graphite, so any other fragments can jam the face, and delay that by over 100 K. Near or below the simulated amounts of NH2*, DFT's layers rebuild the face or react, so their saturation is unsure, and a real face may go on reacting.", "rev-vdW-DF2": {"outcomes": {"50 to 75 °C": "no growth of HfN", "100 to 500 °C": "no growth of HfN, with solid C favoured", "525 to 600 °C": "self-limited growth, off the film's composition, with solid C favoured", "625 °C": "self-limited growth, off the film's composition; the precursor by itself deposits more if its residues can form HfC", "650 °C": "unlimited growth, off the film's composition, with solid C favoured; the precursor by itself deposits more if its residues can form HfC"}, "°C": [100, 150, 200, 250, 300, 350, 400], "Hf in a cycle": [0, 0, 0, 0, 0, 0, 0], "N in a cycle": [0, 0, 0, 0, 0, 0, 0], "Hf from the precursor alone, with no sink for its carbon": [0, 0, 0, 0, 0, 0, 0], "Hf from the precursor alone, if its residues can form solids, and its carbon graphite, with no barrier": [0, 0, 0, 0, 0, 0, 0], "C left in broken ligands by its first dose": [7.1, 7.0, 7.0, 6.9, 6.9, 7.1, 7.7], "at_400_°C_where_the_cycles_give_no_growth": {"left_on_each_nm2": {"Hf(cyclo[CCHCHCHCH])(CH3)2(Cp)*": 1.3, "cyclo[CCHCHCHCH]*": 0.14}, "most_limiting_step": "Hf(cyclo[CCHCHCHCH])(CH3)2(Cp)* → Hf(CH3)2(Cp)* + cyclo[CCHCHCHCH]*, in the dose and purge of NH3. Its barrier on the bare face is 2.39 eV. Made ten times faster both ways, it raises the growth a few cycles later from 0.00062 to 0.0035, the most of 2 tried that pile up no residue. Over the last 20 of 200 more cycles the mean growth is 0.0032 with that haste, and 0.00046 without."}}, "r²SCAN+rVV10": {"outcomes": {"50 to 100 °C": "no growth of HfN", "125 to 550 °C": "no growth of HfN, with solid C favoured", "575 to 650 °C": "self-limited growth, off the film's composition, with solid C favoured"}, "°C": [100, 150, 200, 250, 300, 350, 400], "Hf in a cycle": [0, 0, 0, 0, 0, 0, 0], "N in a cycle": [0, 0, 0, 0, 0, 0, 0], "Hf from the precursor alone, with no sink for its carbon": [0, 0, 0, 0, 0, 0, 0], "Hf from the precursor alone, if its residues can form solids, and its carbon graphite, with no barrier": [0, 0, 0, 0, 0, 0, 0], "C left in broken ligands by its first dose": [7.1, 7.1, 7.1, 7.1, 7.1, 7.3, 7.5], "at_400_°C_where_the_cycles_give_no_growth": {"left_on_each_nm2": {"NH*": 1.5, "Hf(cyclo[CCHCHCHCH])(CH3)2(Cp)*": 1.3, "cyclo[CCHCHCHCH]*": 0.17, "NH2*": 0.12}, "most_limiting_step": "Hf(CH3)2Cp2* → Hf(CH3)Cp2* + CH3*, in the dose and purge of Hf(CH3)2Cp2. Its barrier on the bare face is 0.60 eV. Made ten times faster both ways, it raises the growth a few cycles later from 0.00016 to 0.0013, the most of 42 tried that pile up no residue. Over the last 20 of 200 more cycles the mean growth is 0.0013 with that haste, and 0.00016 without."}}, "optB88-vdW": {"outcomes": {"50 to 100 °C": "no growth of HfN", "125 to 500 °C": "no growth of HfN, with solid C favoured", "525 to 575 °C": "self-limited growth, off the film's composition, with solid C favoured", "600 to 650 °C": "self-limited growth, off the film's composition"}, "°C": [100, 150, 200, 250, 300, 350, 400], "Hf in a cycle": [0, 0, 0, 0, 0, 0, 0], "N in a cycle": [0, 0, 0, 0, 0, 0, 0], "Hf from the precursor alone, with no sink for its carbon": [0, 0, 0, 0, 0, 0, 0], "Hf from the precursor alone, if its residues can form solids, and its carbon graphite, with no barrier": [0, 0, 0, 0, 0, 0, 0.0071], "C left in broken ligands by its first dose": [7.0, 6.9, 6.8, 6.7, 6.8, 7.6, 8.1], "at_400_°C_where_the_cycles_give_no_growth": {"left_on_each_nm2": {"Hf(cyclo[CCHCHCHCH])(CH3)2(Cp)*": 1.1, "cyclo[CCHCHCHCH]*": 0.52, "NH*": 0.089}, "most_limiting_step": "Hf(cyclo[CCHCHCHCH])(CH3)2(Cp)* → Hf(CH3)2(Cp)* + cyclo[CCHCHCHCH]*, in the dose and purge of NH3. Its barrier on the bare face is 2.37 eV. Made ten times faster both ways, it raises the growth a few cycles later from 0.0011 to 0.0048, the most of 2 tried that pile up no residue. Over the last 20 of 200 more cycles the mean growth is 0.0039 with that haste, and 0.001 without."}}, "RPBE": {"outcomes": {"50 to 650 °C": "no growth of HfN"}, "°C": [100, 150, 200, 250, 300, 350, 400], "Hf in a cycle": [0, 0, 0, 0, 0, 0, 0], "N in a cycle": [0, 0.017, 0, 0, 0, 0, 0], "Hf from the precursor alone, with no sink for its carbon": [0, 0, 0, 0, 0, 0, 0], "Hf from the precursor alone, if its residues can form solids, and its carbon graphite, with no barrier": [0, 0, 0, 0, 0, 0, 0], "C left in broken ligands by its first dose": [0, 0, 0, 0, 0, 0, 0], "at_400_°C_where_the_cycles_give_no_growth": {"left_on_each_nm2": {"NH*": 0.51}}}, "rev-vdW-DF2, if every adsorbate crowds every other": {"50 to 225 °C": "no growth of HfN", "250 to 350 °C": "no growth of HfN, with solid C favoured", "375 to 400 °C": "self-limited growth, off the film's composition, with solid C favoured", "425 to 475 °C": "self-limited growth, off the film's composition", "500 to 575 °C": "self-limited growth, off the film's composition, with solid C favoured", "600 °C": "self-limited growth, off the film's composition; the precursor by itself deposits more if its residues can form HfC", "625 to 650 °C": "unlimited growth, off the film's composition, with solid C favoured; the precursor by itself deposits more if its residues can form HfC"}}, "one_simulated_cycle": {"about": "Cycle 18 of rev-vdW-DF2's simulation at 525 °C, on each nm². Only the largest amounts are given.", "doses": [{"dose": "Hf(CH3)2Cp2", "gases_given_off_less_taken_up": {"H2(g)": 0.43, "Hf(CH3)2Cp2(g)": -0.23, "C2H2(g)": 0.07, "C2H4(g)": 0.0072, "HCN(g)": 0.0052}, "left_after_its_purge": {"Hf(cyclo[CCHCHCHCH])(CH3)2(Cp)*": 1.1, "cyclo[CCHCHCHCH]*": 0.39, "C2*": 0.1}, "change_in_solids": {"HfN(s)": 0.46, "Hf3N4(s)": -0.12}}, {"dose": "NH3", "gases_given_off_less_taken_up": {"H2(g)": 7400, "NH3(g)": -5000, "N2(g)": 2500, "CpH(g)": 0.41, "CH4(g)": 0.078, "CH3(g)": 0.07, "C2H4(g)": 0.07}, "left_after_its_purge": {"Hf(cyclo[CCHCHCHCH])(CH3)2(Cp)*": 1.0, "cyclo[CCHCHCHCH]*": 0.17, "C2*": 0.055}, "change_in_solids": {"HfN(s)": -0.45, "Hf3N4(s)": 0.19}}]}, "simulated_window_up_to_400_°C": {"rev-vdW-DF2": "none", "r²SCAN+rVV10": "none", "optB88-vdW": "none", "RPBE": "none", "agreement": "No functional has one.", "rev-vdW-DF2, if every adsorbate crowds every other": "none"}}